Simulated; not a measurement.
{"material": "amorphous Lu₂Ti₂O₇ on GaN", "family": "amorphous insulators on GaN and silicon carbide", "design": {"channel": "GaN", "host": "Lu", "guest": "Ti", "share": 0.5, "nitrogen": 0}, "what": "one periodic stack of amorphous Lu₂Ti₂O₇ and GaN(0001), with two interfaces", "formula": "Ga120Lu20Ti20H18N120O79", "method": "Quenched from the melt with the learned potential PET-MAD, and partly relaxed in r²SCAN with the channel's inner planes held. The barriers use this stack's line-up, HSE06 edges for the channel, and dielectric-dependent PBE0 edges for the vibrating glass. The channel is two mirrored halves, whose backs are capped with hydrogen and face each other across a gap.", "check_against_measurements": {"summary": "Barriers for holes were compared with 18 photoemission values from three groups, mostly of simple oxides on GaN. A change of insulator within one group's values was 0.63 eV off, against 1.03 eV for predicting no change, but among the metal oxides alone it was hardly better than predicting no change. Barriers for electrons failed the same check (1.6 eV off, no better than no change), and oxynitrides, the interface's own dipole and the other properties are unchecked.", "properties": {"barrier for holes": {"bar": "missed, with an error in a change of 0.63 eV, where 0.5 was allowed and predicting no change gives 1.03", "least_change_taken_as_resolved": "0.65 eV"}}, "failed": {"barrier for electrons": "an error in a change of 1.63 eV, against a bar of 0.50 and 1.60 for predicting no change"}}, "known_limit": "Against 12 measured cases on GaN and SiC, ten of this method's conduction edges were within about 0.8 eV, as often high as low. MgO's was about 3 eV too low, and that of an oxide of Al and Ti 1.5 eV too high. So a change in the barrier for electrons between insulators was no better than predicting none.", "caveats": ["By our own rule, a cell is partly crystallised if its cations' strongest Bragg peak is over half a perfect crystal's. Glassy ones have 0.15 to 0.4 of it, and some lie between.", "The hybrid's gaps of these glasses can miss those of real films by about 2 eV either way. Silica's is 9.9 eV against a measured 8.9 (Afanas'ev and Stesmans, 2000), and MgO's barriers on GaN are 2.3 eV for holes and 0.1 for electrons, against a measured 1.2 and 2.8 (Supardan and colleagues, 2019)."], "against_photoemission": "This very pair wasn't compared. In the check's TiO₂ on GaN, the insulator's conduction edge over the channel's valence edge is 0.53 eV above one group's measured value, and the barrier for holes is 0.34 eV above one group's measured value. This design may miss by another amount.", "quench_ps": 14.1, "partly_crystallised": false, "strongest_bragg_peak_of_the_cations": 0.207, "barriers_ev": {"electrons": 0.895, "holes": 1.097}, "r2scan_gap_at_one_k_point_ev": 2.364, "largest_force_left_ev_angstrom": 0.125, "structure_from_learned_potential": {"lattice_angstrom": [[9.567, 5.524, 0.0], [-9.567, 5.524, 0.0], [0.0, 0.0, 45.217]], "sites_fractional": [["Ga", 0.9992, 0.5005, 0.6206], ["Ga", 0.1628, 0.8344, 0.6182], ["Ga", 0.999, 0.9979, 0.6202], ["Ga", 0.1623, 0.3268, 0.6186], ["Ga", 0.332, 0.665, 0.6175], ["Ga", 0.335, 0.1664, 0.6192], ["Ga", 0.4965, 0.5, 0.6204], ["Ga", 0.6642, 0.8307, 0.623], ["Ga", 0.4967, 0.9959, 0.6212], ["Ga", 0.6698, 0.3349, 0.6218], ["Ga", 0.8296, 0.6654, 0.6228], ["Ga", 0.8348, 0.1688, 0.6218], ["N", 0.1626, 0.6663, 0.6059], ["N", 0.3341, 0.9996, 0.6055], ["N", 0.1665, 0.163, 0.6054], ["N", 0.3282, 0.4948, 0.6052], ["N", 0.5015, 0.8329, 0.606], ["N", 0.5031, 0.3337, 0.6072], ["N", 0.6635, 0.6663, 0.6069], ["N", 0.8324, 0.0012, 0.608], ["N", 0.6663, 0.1658, 0.6081], ["N", 0.8326, 0.5004, 0.6069], ["N", 0.9943, 0.8307, 0.6059], ["N", 0.9972, 0.3327, 0.6063], ["Ga", 0.1657, 0.6663, 0.5627], ["Ga", 0.334, 0.0, 0.5627], ["Ga", 0.1666, 0.1658, 0.5626], ["Ga", 0.3331, 0.4991, 0.5625], ["Ga", 0.5013, 0.8338, 0.5631], ["Ga", 0.501, 0.3338, 0.5634], ["Ga", 0.6666, 0.6672, 0.5638], ["Ga", 0.8328, 1.0, 0.5639], ["Ga", 0.6667, 0.1667, 0.5639], ["Ga", 0.8331, 0.5005, 0.5636], ["Ga", 0.9984, 0.8325, 0.563], ["Ga", 0.9992, 0.3332, 0.563], ["N", 0.0, 0.5, 0.5489], ["N", 0.1667, 0.8333, 0.5489], ["N", 0.0, 0.0, 0.5489], ["N", 0.1667, 0.3333, 0.5489], ["N", 0.3333, 0.6667, 0.5489], ["N", 0.3333, 0.1667, 0.5489], ["N", 0.5, 0.5, 0.5489], ["N", 0.6667, 0.8333, 0.5489], ["N", 0.5, 0.0, 0.5489], ["N", 0.6667, 0.3333, 0.5489], ["N", 0.8333, 0.6667, 0.5489], ["N", 0.8333, 0.1667, 0.5489], ["Ga", 0.0, 0.5, 0.5056], ["Ga", 0.1667, 0.8333, 0.5056], ["Ga", 0.0, 0.0, 0.5056], ["Ga", 0.1667, 0.3333, 0.5056], ["Ga", 0.3333, 0.6667, 0.5056], ["Ga", 0.3333, 0.1667, 0.5056], ["Ga", 0.5, 0.5, 0.5056], ["Ga", 0.6667, 0.8333, 0.5056], ["Ga", 0.5, 0.0, 0.5056], ["Ga", 0.6667, 0.3333, 0.5056], ["Ga", 0.8333, 0.6667, 0.5056], ["Ga", 0.8333, 0.1667, 0.5056], ["N", 0.1667, 0.6667, 0.4915], ["N", 0.3333, 1.0, 0.4915], ["N", 0.1667, 0.1667, 0.4915], ["N", 0.3333, 0.5, 0.4915], ["N", 0.5, 0.8333, 0.4915], ["N", 0.5, 0.3333, 0.4915], ["N", 0.6667, 0.6667, 0.4915], ["N", 0.8333, 1.0, 0.4915], ["N", 0.6667, 0.1667, 0.4915], ["N", 0.8333, 0.5, 0.4915], ["N", 0.0, 0.8333, 0.4915], ["N", 1.0, 0.3333, 0.4915], ["Ga", 0.1667, 0.6667, 0.4482], ["Ga", 0.3333, 1.0, 0.4482], ["Ga", 0.1667, 0.1667, 0.4482], ["Ga", 0.3333, 0.5, 0.4482], ["Ga", 0.5, 0.8333, 0.4482], ["Ga", 0.5, 0.3333, 0.4482], ["Ga", 0.6667, 0.6667, 0.4482], ["Ga", 0.8333, 1.0, 0.4482], ["Ga", 0.6667, 0.1667, 0.4482], ["Ga", 0.8333, 0.5, 0.4482], ["Ga", 0.0, 0.8333, 0.4482], ["Ga", 1.0, 0.3333, 0.4482], ["N", 0.0, 0.5, 0.434], ["N", 0.1667, 0.8333, 0.434], ["N", 0.0, 0.0, 0.434], ["N", 0.1667, 0.3333, 0.434], ["N", 0.3333, 0.6667, 0.434], ["N", 0.3333, 0.1667, 0.434], ["N", 0.5, 0.5, 0.434], ["N", 0.6667, 0.8333, 0.434], ["N", 0.5, 0.0, 0.434], ["N", 0.6667, 0.3333, 0.434], ["N", 0.8333, 0.6667, 0.434], ["N", 0.8333, 0.1667, 0.434], ["Ga", 0.0, 0.5, 0.3908], ["Ga", 0.1667, 0.8333, 0.3908], ["Ga", 0.0, 0.0, 0.3908], ["Ga", 0.1667, 0.3333, 0.3908], ["Ga", 0.3333, 0.6667, 0.3908], ["Ga", 0.3333, 0.1667, 0.3908], ["Ga", 0.5, 0.5, 0.3908], ["Ga", 0.6667, 0.8333, 0.3908], ["Ga", 0.5, 0.0, 0.3908], ["Ga", 0.6667, 0.3333, 0.3908], ["Ga", 0.8333, 0.6667, 0.3908], ["Ga", 0.8333, 0.1667, 0.3908], ["N", 0.1667, 0.6667, 0.3766], ["N", 0.3333, 1.0, 0.3766], ["N", 0.1667, 0.1667, 0.3766], ["N", 0.3333, 0.5, 0.3766], ["N", 0.5, 0.8333, 0.3766], ["N", 0.5, 0.3333, 0.3766], ["N", 0.6667, 0.6667, 0.3766], ["N", 0.8333, 1.0, 0.3766], ["N", 0.6667, 0.1667, 0.3766], ["N", 0.8333, 0.5, 0.3766], ["N", 0.0, 0.8333, 0.3766], ["N", 1.0, 0.3333, 0.3766], ["H", 0.3333, 1.0, 0.354], ["H", 0.1667, 0.1667, 0.354], ["H", 0.3333, 0.5, 0.354], ["H", 0.5, 0.8333, 0.354], ["H", 0.6667, 0.6667, 0.354], ["H", 0.6667, 0.1667, 0.354], ["H", 0.8333, 0.5, 0.354], ["H", 0.0, 0.8333, 0.354], ["H", 1.0, 0.3333, 0.354], ["Ga", 0.9989, 0.4972, 0.0021], ["Ga", 0.1671, 0.8354, 0.0001], ["Ga", 0.0024, 0.0028, 0.0006], ["Ga", 0.1653, 0.3341, 0.0017], ["Ga", 0.3375, 0.6688, 0.0018], ["Ga", 0.3362, 0.171, 0.9993], ["Ga", 0.5008, 0.5013, 0.0001], ["Ga", 0.6671, 0.8319, 0.9999], ["Ga", 0.5013, 0.0059, 0.9992], ["Ga", 0.6708, 0.3411, 0.0006], ["Ga", 0.8385, 0.6715, 0.9978], ["Ga", 0.8304, 0.1623, 0.9984], ["N", 0.1684, 0.6681, 0.0138], ["N", 0.3348, 0.0028, 0.0134], ["N", 0.1691, 0.1689, 0.0143], ["N", 0.3337, 0.5005, 0.0152], ["N", 0.5017, 0.8387, 0.0138], ["N", 0.5017, 0.3363, 0.0144], ["N", 0.6707, 0.6676, 0.0135], ["N", 0.8335, 0.9983, 0.0139], ["N", 0.668, 0.1707, 0.0135], ["N", 0.8371, 0.5064, 0.0144], ["N", 0.001, 0.8356, 0.0144], ["N", 0.9949, 0.3277, 0.0147], ["Ga", 0.167, 0.6672, 0.0575], ["Ga", 0.3339, 0.0007, 0.057], ["Ga", 0.1673, 0.1667, 0.0574], ["Ga", 0.3337, 0.4998, 0.0579], ["Ga", 0.5007, 0.8347, 0.0573], ["Ga", 0.5001, 0.3337, 0.0573], ["Ga", 0.6679, 0.6668, 0.0569], ["Ga", 0.8335, 1.0, 0.0571], ["Ga", 0.6672, 0.1673, 0.0569], ["Ga", 0.8335, 0.5014, 0.0575], ["Ga", 0.9995, 0.8331, 0.0573], ["Ga", 0.9987, 0.3317, 0.0577], ["N", 0.0, 0.5, 0.0716], ["N", 0.1667, 0.8333, 0.0716], ["N", 0.0, 0.0, 0.0716], ["N", 0.1667, 0.3333, 0.0716], ["N", 0.3333, 0.6667, 0.0716], ["N", 0.3333, 0.1667, 0.0716], ["N", 0.5, 0.5, 0.0716], ["N", 0.6667, 0.8333, 0.0716], ["N", 0.5, 0.0, 0.0716], ["N", 0.6667, 0.3333, 0.0716], ["N", 0.8333, 0.6667, 0.0716], ["N", 0.8333, 0.1667, 0.0716], ["Ga", 0.0, 0.5, 0.1149], ["Ga", 0.1667, 0.8333, 0.1149], ["Ga", 0.0, 0.0, 0.1149], ["Ga", 0.1667, 0.3333, 0.1149], ["Ga", 0.3333, 0.6667, 0.1149], ["Ga", 0.3333, 0.1667, 0.1149], ["Ga", 0.5, 0.5, 0.1149], ["Ga", 0.6667, 0.8333, 0.1149], ["Ga", 0.5, 0.0, 0.1149], ["Ga", 0.6667, 0.3333, 0.1149], ["Ga", 0.8333, 0.6667, 0.1149], ["Ga", 0.8333, 0.1667, 0.1149], ["N", 0.1667, 0.6667, 0.129], ["N", 0.3333, 1.0, 0.129], ["N", 0.1667, 0.1667, 0.129], ["N", 0.3333, 0.5, 0.129], ["N", 0.5, 0.8333, 0.129], ["N", 0.5, 0.3333, 0.129], ["N", 0.6667, 0.6667, 0.129], ["N", 0.8333, 1.0, 0.129], ["N", 0.6667, 0.1667, 0.129], ["N", 0.8333, 0.5, 0.129], ["N", 0.0, 0.8333, 0.129], ["N", 1.0, 0.3333, 0.129], ["Ga", 0.1667, 0.6667, 0.1723], ["Ga", 0.3333, 1.0, 0.1723], ["Ga", 0.1667, 0.1667, 0.1723], ["Ga", 0.3333, 0.5, 0.1723], ["Ga", 0.5, 0.8333, 0.1723], ["Ga", 0.5, 0.3333, 0.1723], ["Ga", 0.6667, 0.6667, 0.1723], ["Ga", 0.8333, 1.0, 0.1723], ["Ga", 0.6667, 0.1667, 0.1723], ["Ga", 0.8333, 0.5, 0.1723], ["Ga", 0.0, 0.8333, 0.1723], ["Ga", 1.0, 0.3333, 0.1723], ["N", 0.0, 0.5, 0.1865], ["N", 0.1667, 0.8333, 0.1865], ["N", 0.0, 0.0, 0.1865], ["N", 0.1667, 0.3333, 0.1865], ["N", 0.3333, 0.6667, 0.1865], ["N", 0.3333, 0.1667, 0.1865], ["N", 0.5, 0.5, 0.1865], ["N", 0.6667, 0.8333, 0.1865], ["N", 0.5, 0.0, 0.1865], ["N", 0.6667, 0.3333, 0.1865], ["N", 0.8333, 0.6667, 0.1865], ["N", 0.8333, 0.1667, 0.1865], ["Ga", 0.0, 0.5, 0.2298], ["Ga", 0.1667, 0.8333, 0.2298], ["Ga", 0.0, 0.0, 0.2298], ["Ga", 0.1667, 0.3333, 0.2298], ["Ga", 0.3333, 0.6667, 0.2298], ["Ga", 0.3333, 0.1667, 0.2298], ["Ga", 0.5, 0.5, 0.2298], ["Ga", 0.6667, 0.8333, 0.2298], ["Ga", 0.5, 0.0, 0.2298], ["Ga", 0.6667, 0.3333, 0.2298], ["Ga", 0.8333, 0.6667, 0.2298], ["Ga", 0.8333, 0.1667, 0.2298], ["N", 0.1667, 0.6667, 0.2439], ["N", 0.3333, 1.0, 0.2439], ["N", 0.1667, 0.1667, 0.2439], ["N", 0.3333, 0.5, 0.2439], ["N", 0.5, 0.8333, 0.2439], ["N", 0.5, 0.3333, 0.2439], ["N", 0.6667, 0.6667, 0.2439], ["N", 0.8333, 1.0, 0.2439], ["N", 0.6667, 0.1667, 0.2439], ["N", 0.8333, 0.5, 0.2439], ["N", 0.0, 0.8333, 0.2439], ["N", 1.0, 0.3333, 0.2439], ["H", 0.3333, 1.0, 0.2665], ["H", 0.1667, 0.1667, 0.2665], ["H", 0.3333, 0.5, 0.2665], ["H", 0.5, 0.8333, 0.2665], ["H", 0.6667, 0.6667, 0.2665], ["H", 0.6667, 0.1667, 0.2665], ["H", 0.8333, 0.5, 0.2665], ["H", 0.0, 0.8333, 0.2665], ["H", 1.0, 0.3333, 0.2665], ["O", 0.9278, 0.6557, 0.8341], ["Lu", 0.5328, 0.3791, 0.6901], ["O", 0.8965, 0.4131, 0.7231], ["Lu", 0.2764, 0.0762, 0.8707], ["O", 0.9702, 0.359, 0.8919], ["O", 0.598, 0.7359, 0.7291], ["O", 0.1546, 0.3405, 0.9608], ["O", 0.5404, 0.8158, 0.9112], ["O", 0.0179, 0.0059, 0.6616], ["O", 0.271, 0.8789, 0.8767], ["O", 0.7489, 0.3793, 0.7736], ["O", 0.1481, 0.0011, 0.9113], ["O", 0.981, 0.4772, 0.662], ["O", 0.514, 0.027, 0.9566], ["Ti", 0.1132, 0.8606, 0.7478], ["O", 0.0255, 0.0125, 0.9593], ["O", 0.127, 0.5768, 0.8579], ["Ti", 0.0222, 0.1711, 0.6896], ["O", 0.4889, 0.9737, 0.6616], ["Lu", 0.4414, 0.0574, 0.7377], ["O", 0.3932, 0.0903, 0.8278], ["O", 0.0871, 0.326, 0.8372], ["O", 0.846, 0.8772, 0.8974], ["O", 0.7674, 0.8493, 0.7879], ["O", 0.4016, 0.265, 0.899], ["Ti", 0.8403, 0.7308, 0.8077], ["Lu", 0.5877, 0.2893, 0.812], ["O", 0.9324, 0.8125, 0.7317], ["O", 0.5709, 0.5865, 0.9023], ["Ti", 0.0254, 0.1284, 0.85], ["O", 0.677, 0.8445, 0.6639], ["O", 0.234, 0.1978, 0.8365], ["Lu", 0.1268, 0.4961, 0.7465], ["O", 0.5021, 0.5292, 0.9602], ["O", 0.4675, 0.8947, 0.7176], ["O", 0.137, 0.6288, 0.9184], ["Ti", 0.442, 0.7351, 0.7402], ["O", 0.6706, 0.077, 0.9011], ["O", 0.7597, 0.7716, 0.8435], ["Lu", 0.531, 0.2198, 0.9332], ["O", 0.0812, 0.6822, 0.7489], ["O", 0.6871, 0.3381, 0.6647], ["O", 0.6688, 0.1692, 0.7191], ["O", 0.1185, 0.2243, 0.8867], ["O", 0.2284, 0.9322, 0.7132], ["O", 0.3326, 0.157, 0.6607], ["Ti", 0.1357, 0.7113, 0.8852], ["Lu", 0.8526, 0.566, 0.7453], ["Lu", 0.677, 0.9001, 0.8743], ["O", 0.2074, 0.7568, 0.8125], ["O", 0.1668, 0.8573, 0.659], ["Lu", 0.6589, 0.998, 0.6895], ["O", 0.8737, 0.1822, 0.7682], ["O", 0.1647, 0.329, 0.7775], ["O", 0.0992, 0.3268, 0.715], ["O", 0.3349, 0.6466, 0.9601], ["O", 0.8549, 0.0988, 0.86], ["O", 0.1568, 0.8514, 0.9597], ["Lu", 0.3036, 0.8045, 0.6835], ["O", 0.2619, 0.476, 0.9123], ["Ti", 0.183, 0.0177, 0.6786], ["O", 0.4038, 0.4446, 0.7174], ["Ti", 0.1748, 0.5112, 0.9436], ["Ti", 0.0326, 0.8698, 0.939], ["O", 0.7897, 0.105, 0.9592], ["Ti", 0.0129, 0.2755, 0.7984], ["O", 0.1367, 0.3004, 0.6592], ["O", 0.7407, 0.5961, 0.7822], ["O", 0.5153, 0.61, 0.8035], ["O", 0.5773, 0.121, 0.7779], ["O", 0.7232, 0.2652, 0.8437], ["O", 0.4292, 0.2236, 0.7226], ["Ti", 0.5975, 0.7923, 0.8048], ["Lu", 0.3406, 0.4045, 0.8157], ["O", 0.0007, 0.4777, 0.9613], ["Ti", 0.9013, 0.8027, 0.8712], ["Lu", 0.1936, 0.1998, 0.9324], ["Ti", 0.0609, 0.6034, 0.8218], ["O", 0.5299, 0.4084, 0.8427], ["O", 0.9929, 0.0962, 0.8078], ["Lu", 0.415, 0.929, 0.8082], ["O", 0.0044, 0.8332, 0.7887], ["O", 0.6333, 0.8172, 0.9593], ["Lu", 0.8662, 0.5131, 0.9326], ["O", 0.1272, 0.058, 0.7603], ["O", 0.8156, 0.6627, 0.6623], ["Ti", 0.1454, 0.4038, 0.8783], ["O", 0.4276, 0.3354, 0.7806], ["O", 0.1464, 0.1267, 0.7058], ["O", 0.9663, 0.7091, 0.8978], ["O", 0.8605, 0.0248, 0.7113], ["Ti", 0.5076, 0.6542, 0.9343], ["O", 0.3459, 0.5734, 0.7611], ["O", 0.7174, 0.3435, 0.903], ["Ti", 0.7815, 0.2484, 0.8794], ["Lu", 0.2714, 0.2609, 0.7419], ["Ti", 0.4702, 0.4383, 0.8776], ["Lu", 0.7724, 0.7616, 0.6947], ["Ti", 0.7439, 0.232, 0.756], ["O", 0.6854, 0.5426, 0.719], ["Lu", 0.9119, 0.992, 0.7568], ["O", 0.8728, 0.6888, 0.9565], ["O", 0.273, 0.6361, 0.7141], ["O", 0.285, 0.9551, 0.772], ["Ti", 0.6378, 0.9819, 0.9387], ["O", 0.3166, 0.6546, 0.6574], ["O", 0.5033, 0.839, 0.7769], ["Lu", 0.1804, 0.0338, 0.8045], ["O", 0.3413, 0.4741, 0.8609], ["O", 0.4648, 0.4813, 0.6603], ["O", 0.0278, 0.4633, 0.7936], ["O", 0.0504, 0.9568, 0.8518], ["Lu", 0.5453, 0.5399, 0.756], ["O", 0.5533, 0.8748, 0.8351], ["O", 0.3544, 0.1964, 0.9588], ["Lu", 0.2916, 0.4832, 0.6834], ["O", 0.8417, 0.1862, 0.6664], ["O", 0.6851, 0.3689, 0.9602], ["Ti", 0.8432, 0.3502, 0.6833]]}, "structure_after_r2scan": {"lattice_angstrom": [[9.567, 5.524, 0.0], [-9.567, 5.524, 0.0], [0.0, 0.0, 45.217]], "sites_fractional": [["Ga", 0.9989, 0.4994, 0.6197], ["Ga", 0.1621, 0.8329, 0.6177], ["Ga", 0.9981, 0.996, 0.6199], ["Ga", 0.16, 0.3245, 0.6192], ["Ga", 0.3318, 0.6626, 0.6179], ["Ga", 0.3334, 0.1641, 0.6195], ["Ga", 0.495, 0.4974, 0.6212], ["Ga", 0.6628, 0.8283, 0.6235], ["Ga", 0.4955, 0.9936, 0.6214], ["Ga", 0.6682, 0.3334, 0.6217], ["Ga", 0.8295, 0.6643, 0.6226], ["Ga", 0.8327, 0.1667, 0.6221], ["N", 0.1635, 0.6656, 0.6056], ["N", 0.3336, 0.9986, 0.6055], ["N", 0.1659, 0.1618, 0.6056], ["N", 0.3271, 0.4922, 0.6055], ["N", 0.5007, 0.8308, 0.6061], ["N", 0.5014, 0.3317, 0.6073], ["N", 0.6621, 0.6641, 0.6072], ["N", 0.8309, 0.9993, 0.6082], ["N", 0.665, 0.1641, 0.6081], ["N", 0.8315, 0.4989, 0.6067], ["N", 0.9938, 0.8295, 0.6056], ["N", 0.9956, 0.3302, 0.6061], ["Ga", 0.166, 0.6663, 0.5626], ["Ga", 0.3342, 0.0002, 0.5628], ["Ga", 0.1667, 0.1659, 0.5628], ["Ga", 0.3329, 0.4987, 0.5628], ["Ga", 0.5013, 0.8336, 0.5633], ["Ga", 0.5008, 0.3336, 0.5636], ["Ga", 0.6662, 0.6669, 0.5641], ["Ga", 0.8324, 0.9997, 0.5641], ["Ga", 0.6665, 0.1665, 0.564], ["Ga", 0.8328, 0.5004, 0.5636], ["Ga", 0.9983, 0.8324, 0.5629], ["Ga", 0.9991, 0.3327, 0.563], ["N", 0.0, 0.5, 0.5489], ["N", 0.1667, 0.8333, 0.5489], ["N", 0.0, 0.0, 0.5489], ["N", 0.1667, 0.3333, 0.5489], ["N", 0.3333, 0.6667, 0.5489], ["N", 0.3333, 0.1667, 0.5489], ["N", 0.5, 0.5, 0.5489], ["N", 0.6667, 0.8333, 0.5489], ["N", 0.5, 0.0, 0.5489], ["N", 0.6667, 0.3333, 0.5489], ["N", 0.8333, 0.6667, 0.5489], ["N", 0.8333, 0.1667, 0.5489], ["Ga", 0.0, 0.5, 0.5056], ["Ga", 0.1667, 0.8333, 0.5056], ["Ga", 0.0, 0.0, 0.5056], ["Ga", 0.1667, 0.3333, 0.5056], ["Ga", 0.3333, 0.6667, 0.5056], ["Ga", 0.3333, 0.1667, 0.5056], ["Ga", 0.5, 0.5, 0.5056], ["Ga", 0.6667, 0.8333, 0.5056], ["Ga", 0.5, 0.0, 0.5056], ["Ga", 0.6667, 0.3333, 0.5056], ["Ga", 0.8333, 0.6667, 0.5056], ["Ga", 0.8333, 0.1667, 0.5056], ["N", 0.1667, 0.6667, 0.4915], ["N", 0.3333, 1.0, 0.4915], ["N", 0.1667, 0.1667, 0.4915], ["N", 0.3333, 0.5, 0.4915], ["N", 0.5, 0.8333, 0.4915], ["N", 0.5, 0.3333, 0.4915], ["N", 0.6667, 0.6667, 0.4915], ["N", 0.8333, 1.0, 0.4915], ["N", 0.6667, 0.1667, 0.4915], ["N", 0.8333, 0.5, 0.4915], ["N", 0.0, 0.8333, 0.4915], ["N", 1.0, 0.3333, 0.4915], ["Ga", 0.1667, 0.6667, 0.4482], ["Ga", 0.3333, 1.0, 0.4482], ["Ga", 0.1667, 0.1667, 0.4482], ["Ga", 0.3333, 0.5, 0.4482], ["Ga", 0.5, 0.8333, 0.4482], ["Ga", 0.5, 0.3333, 0.4482], ["Ga", 0.6667, 0.6667, 0.4482], ["Ga", 0.8333, 1.0, 0.4482], ["Ga", 0.6667, 0.1667, 0.4482], ["Ga", 0.8333, 0.5, 0.4482], ["Ga", 0.0, 0.8333, 0.4482], ["Ga", 1.0, 0.3333, 0.4482], ["N", 0.0, 0.5, 0.434], ["N", 0.1667, 0.8333, 0.434], ["N", 0.0, 0.0, 0.434], ["N", 0.1667, 0.3333, 0.434], ["N", 0.3333, 0.6667, 0.434], ["N", 0.3333, 0.1667, 0.434], ["N", 0.5, 0.5, 0.434], ["N", 0.6667, 0.8333, 0.434], ["N", 0.5, 0.0, 0.434], ["N", 0.6667, 0.3333, 0.434], ["N", 0.8333, 0.6667, 0.434], ["N", 0.8333, 0.1667, 0.434], ["Ga", 0.0, 0.5, 0.3908], ["Ga", 0.1667, 0.8333, 0.3908], ["Ga", 0.0, 0.0, 0.3908], ["Ga", 0.1667, 0.3333, 0.3908], ["Ga", 0.3333, 0.6667, 0.3908], ["Ga", 0.3333, 0.1667, 0.3908], ["Ga", 0.5, 0.5, 0.3908], ["Ga", 0.6667, 0.8333, 0.3908], ["Ga", 0.5, 0.0, 0.3908], ["Ga", 0.6667, 0.3333, 0.3908], ["Ga", 0.8333, 0.6667, 0.3908], ["Ga", 0.8333, 0.1667, 0.3908], ["N", 0.1667, 0.6667, 0.3766], ["N", 0.3333, 1.0, 0.3766], ["N", 0.1667, 0.1667, 0.3766], ["N", 0.3333, 0.5, 0.3766], ["N", 0.5, 0.8333, 0.3766], ["N", 0.5, 0.3333, 0.3766], ["N", 0.6667, 0.6667, 0.3766], ["N", 0.8333, 1.0, 0.3766], ["N", 0.6667, 0.1667, 0.3766], ["N", 0.8333, 0.5, 0.3766], ["N", 0.0, 0.8333, 0.3766], ["N", 1.0, 0.3333, 0.3766], ["H", 0.3333, 1.0, 0.354], ["H", 0.1667, 0.1667, 0.354], ["H", 0.3333, 0.5, 0.354], ["H", 0.5, 0.8333, 0.354], ["H", 0.6667, 0.6667, 0.354], ["H", 0.6667, 0.1667, 0.354], ["H", 0.8333, 0.5, 0.354], ["H", 0.0, 0.8333, 0.354], ["H", 1.0, 0.3333, 0.354], ["Ga", 0.0027, 0.5002, 0.0006], ["Ga", 0.1681, 0.8365, 0.9994], ["Ga", 0.0033, 0.0033, 0.0003], ["Ga", 0.1671, 0.3346, 0.0028], ["Ga", 0.3397, 0.6687, 0.0015], ["Ga", 0.3358, 0.1722, 0.9989], ["Ga", 0.505, 0.5043, 0.9992], ["Ga", 0.6694, 0.8357, 0.0011], ["Ga", 0.5008, 0.0059, 0.0003], ["Ga", 0.6717, 0.339, 0.0004], ["Ga", 0.8393, 0.6725, 0.9979], ["Ga", 0.8312, 0.1644, 0.9982], ["N", 0.1711, 0.6693, 0.0133], ["N", 0.3339, 0.0038, 0.0136], ["N", 0.1692, 0.1684, 0.0146], ["N", 0.3379, 0.502, 0.0151], ["N", 0.5016, 0.8385, 0.0143], ["N", 0.5036, 0.3379, 0.0139], ["N", 0.6727, 0.6701, 0.0138], ["N", 0.8364, 0.0022, 0.014], ["N", 0.669, 0.1704, 0.0141], ["N", 0.8394, 0.5065, 0.0137], ["N", 0.0022, 0.8363, 0.0143], ["N", 0.996, 0.3311, 0.0144], ["Ga", 0.1672, 0.6674, 0.0571], ["Ga", 0.3333, 0.0007, 0.057], ["Ga", 0.1672, 0.1663, 0.0576], ["Ga", 0.3347, 0.5003, 0.0578], ["Ga", 0.5002, 0.8344, 0.0576], ["Ga", 0.5002, 0.334, 0.057], ["Ga", 0.668, 0.6668, 0.057], ["Ga", 0.8342, 0.0008, 0.0572], ["Ga", 0.6674, 0.1674, 0.0572], ["Ga", 0.8341, 0.5015, 0.057], ["Ga", 0.9997, 0.8333, 0.0571], ["Ga", 0.9983, 0.3324, 0.0574], ["N", 0.0, 0.5, 0.0716], ["N", 0.1667, 0.8333, 0.0716], ["N", 0.0, 0.0, 0.0716], ["N", 0.1667, 0.3333, 0.0716], ["N", 0.3333, 0.6667, 0.0716], ["N", 0.3333, 0.1667, 0.0716], ["N", 0.5, 0.5, 0.0716], ["N", 0.6667, 0.8333, 0.0716], ["N", 0.5, 0.0, 0.0716], ["N", 0.6667, 0.3333, 0.0716], ["N", 0.8333, 0.6667, 0.0716], ["N", 0.8333, 0.1667, 0.0716], ["Ga", 0.0, 0.5, 0.1149], ["Ga", 0.1667, 0.8333, 0.1149], ["Ga", 0.0, 0.0, 0.1149], ["Ga", 0.1667, 0.3333, 0.1149], ["Ga", 0.3333, 0.6667, 0.1149], ["Ga", 0.3333, 0.1667, 0.1149], ["Ga", 0.5, 0.5, 0.1149], ["Ga", 0.6667, 0.8333, 0.1149], ["Ga", 0.5, 0.0, 0.1149], ["Ga", 0.6667, 0.3333, 0.1149], ["Ga", 0.8333, 0.6667, 0.1149], ["Ga", 0.8333, 0.1667, 0.1149], ["N", 0.1667, 0.6667, 0.129], ["N", 0.3333, 1.0, 0.129], ["N", 0.1667, 0.1667, 0.129], ["N", 0.3333, 0.5, 0.129], ["N", 0.5, 0.8333, 0.129], ["N", 0.5, 0.3333, 0.129], ["N", 0.6667, 0.6667, 0.129], ["N", 0.8333, 1.0, 0.129], ["N", 0.6667, 0.1667, 0.129], ["N", 0.8333, 0.5, 0.129], ["N", 0.0, 0.8333, 0.129], ["N", 1.0, 0.3333, 0.129], ["Ga", 0.1667, 0.6667, 0.1723], ["Ga", 0.3333, 1.0, 0.1723], ["Ga", 0.1667, 0.1667, 0.1723], ["Ga", 0.3333, 0.5, 0.1723], ["Ga", 0.5, 0.8333, 0.1723], ["Ga", 0.5, 0.3333, 0.1723], ["Ga", 0.6667, 0.6667, 0.1723], ["Ga", 0.8333, 1.0, 0.1723], ["Ga", 0.6667, 0.1667, 0.1723], ["Ga", 0.8333, 0.5, 0.1723], ["Ga", 0.0, 0.8333, 0.1723], ["Ga", 1.0, 0.3333, 0.1723], ["N", 0.0, 0.5, 0.1865], ["N", 0.1667, 0.8333, 0.1865], ["N", 0.0, 0.0, 0.1865], ["N", 0.1667, 0.3333, 0.1865], ["N", 0.3333, 0.6667, 0.1865], ["N", 0.3333, 0.1667, 0.1865], ["N", 0.5, 0.5, 0.1865], ["N", 0.6667, 0.8333, 0.1865], ["N", 0.5, 0.0, 0.1865], ["N", 0.6667, 0.3333, 0.1865], ["N", 0.8333, 0.6667, 0.1865], ["N", 0.8333, 0.1667, 0.1865], ["Ga", 0.0, 0.5, 0.2298], ["Ga", 0.1667, 0.8333, 0.2298], ["Ga", 0.0, 0.0, 0.2298], ["Ga", 0.1667, 0.3333, 0.2298], ["Ga", 0.3333, 0.6667, 0.2298], ["Ga", 0.3333, 0.1667, 0.2298], ["Ga", 0.5, 0.5, 0.2298], ["Ga", 0.6667, 0.8333, 0.2298], ["Ga", 0.5, 0.0, 0.2298], ["Ga", 0.6667, 0.3333, 0.2298], ["Ga", 0.8333, 0.6667, 0.2298], ["Ga", 0.8333, 0.1667, 0.2298], ["N", 0.1667, 0.6667, 0.2439], ["N", 0.3333, 1.0, 0.2439], ["N", 0.1667, 0.1667, 0.2439], ["N", 0.3333, 0.5, 0.2439], ["N", 0.5, 0.8333, 0.2439], ["N", 0.5, 0.3333, 0.2439], ["N", 0.6667, 0.6667, 0.2439], ["N", 0.8333, 1.0, 0.2439], ["N", 0.6667, 0.1667, 0.2439], ["N", 0.8333, 0.5, 0.2439], ["N", 0.0, 0.8333, 0.2439], ["N", 1.0, 0.3333, 0.2439], ["H", 0.3333, 1.0, 0.2665], ["H", 0.1667, 0.1667, 0.2665], ["H", 0.3333, 0.5, 0.2665], ["H", 0.5, 0.8333, 0.2665], ["H", 0.6667, 0.6667, 0.2665], ["H", 0.6667, 0.1667, 0.2665], ["H", 0.8333, 0.5, 0.2665], ["H", 0.0, 0.8333, 0.2665], ["H", 1.0, 0.3333, 0.2665], ["O", 0.916, 0.6328, 0.8329], ["Lu", 0.5123, 0.3518, 0.6906], ["O", 0.892, 0.4081, 0.7203], ["Lu", 0.2627, 0.0702, 0.869], ["O", 0.9327, 0.3554, 0.8943], ["O", 0.5817, 0.7235, 0.7313], ["O", 0.1594, 0.3419, 0.9627], ["O", 0.5631, 0.8476, 0.9125], ["O", 0.018, 0.0038, 0.661], ["O", 0.2679, 0.8693, 0.8668], ["O", 0.7266, 0.357, 0.7729], ["O", 0.1447, 0.9923, 0.9106], ["O", 0.9838, 0.4785, 0.6607], ["O", 0.5075, 0.0282, 0.9589], ["Ti", 0.0926, 0.8398, 0.7484], ["O", 0.0214, 0.0083, 0.959], ["O", 0.1056, 0.5493, 0.8576], ["Ti", 0.0126, 0.1587, 0.69], ["O", 0.4841, 0.9677, 0.6615], ["Lu", 0.4174, 0.0326, 0.7402], ["O", 0.3725, 0.0839, 0.8266], ["O", 0.022, 0.2823, 0.8394], ["O", 0.8394, 0.8195, 0.9001], ["O", 0.7429, 0.8259, 0.7903], ["O", 0.3751, 0.2609, 0.8991], ["Ti", 0.8189, 0.7068, 0.8077], ["Lu", 0.5579, 0.2786, 0.8107], ["O", 0.9099, 0.7909, 0.7324], ["O", 0.5319, 0.6016, 0.8987], ["Ti", 0.988, 0.0918, 0.8506], ["O", 0.6699, 0.8368, 0.6645], ["O", 0.207, 0.1833, 0.8367], ["Lu", 0.107, 0.4787, 0.7465], ["O", 0.5255, 0.5439, 0.9591], ["O", 0.4547, 0.8808, 0.7174], ["O", 0.2076, 0.6441, 0.9136], ["Ti", 0.4211, 0.7197, 0.7407], ["O", 0.6298, 0.123, 0.907], ["O", 0.7502, 0.7251, 0.8461], ["Lu", 0.5215, 0.2233, 0.9324], ["O", 0.0588, 0.6614, 0.75], ["O", 0.6826, 0.335, 0.6643], ["O", 0.6475, 0.1474, 0.7229], ["O", 0.071, 0.1904, 0.8868], ["O", 0.2096, 0.9116, 0.7139], ["O", 0.3301, 0.153, 0.6612], ["Ti", 0.1544, 0.7018, 0.883], ["Lu", 0.8323, 0.5426, 0.7447], ["Lu", 0.6504, 0.8191, 0.8738], ["O", 0.1916, 0.7146, 0.81], ["O", 0.1651, 0.8543, 0.6583], ["Lu", 0.6508, 0.9914, 0.6904], ["O", 0.8476, 0.15, 0.7691], ["O", 0.1462, 0.308, 0.7797], ["O", 0.0909, 0.3121, 0.7163], ["O", 0.3471, 0.6417, 0.9596], ["O", 0.8137, 0.0193, 0.8617], ["O", 0.1517, 0.8436, 0.959], ["Lu", 0.2949, 0.7946, 0.6831], ["O", 0.2154, 0.415, 0.9122], ["Ti", 0.1777, 0.0101, 0.6789], ["O", 0.3907, 0.4249, 0.7173], ["Ti", 0.1794, 0.5051, 0.9424], ["Ti", 0.0288, 0.8669, 0.9383], ["O", 0.7952, 0.1219, 0.9582], ["Ti", 0.9855, 0.2449, 0.7985], ["O", 0.1295, 0.2949, 0.6596], ["O", 0.719, 0.5715, 0.7822], ["O", 0.4946, 0.592, 0.8035], ["O", 0.5507, 0.0979, 0.7819], ["O", 0.6951, 0.2652, 0.8443], ["O", 0.4087, 0.1998, 0.7243], ["Ti", 0.5665, 0.7733, 0.8032], ["Lu", 0.3162, 0.3888, 0.8153], ["O", 0.0168, 0.4964, 0.9588], ["Ti", 0.9042, 0.7685, 0.8709], ["Lu", 0.1823, 0.1986, 0.931], ["Ti", 0.0391, 0.5716, 0.8209], ["O", 0.4968, 0.3976, 0.8444], ["O", 0.9689, 0.0684, 0.8073], ["Lu", 0.3841, 0.9048, 0.8139], ["O", 0.9817, 0.8173, 0.789], ["O", 0.6392, 0.8338, 0.961], ["Lu", 0.858, 0.5127, 0.9328], ["O", 0.1055, 0.0401, 0.7594], ["O", 0.8214, 0.6658, 0.6621], ["Ti", 0.0994, 0.3698, 0.878], ["O", 0.4094, 0.3204, 0.7812], ["O", 0.1381, 0.1152, 0.7057], ["O", 0.9859, 0.6871, 0.8977], ["O", 0.8521, 0.0141, 0.7112], ["Ti", 0.5187, 0.6776, 0.938], ["O", 0.3278, 0.552, 0.7602], ["O", 0.6931, 0.3858, 0.901], ["Ti", 0.745, 0.2741, 0.8818], ["Lu", 0.2504, 0.246, 0.7427], ["Ti", 0.4336, 0.4317, 0.8781], ["Lu", 0.7548, 0.7401, 0.695], ["Ti", 0.7124, 0.1986, 0.7599], ["O", 0.6683, 0.5257, 0.7182], ["Lu", 0.888, 0.964, 0.7576], ["O", 0.8684, 0.6854, 0.9567], ["O", 0.2552, 0.6233, 0.7142], ["O", 0.2584, 0.9315, 0.7741], ["Ti", 0.6383, 0.0068, 0.9381], ["O", 0.3146, 0.6471, 0.6576], ["O", 0.4688, 0.8228, 0.7773], ["Lu", 0.1562, 0.0206, 0.804], ["O", 0.2945, 0.4496, 0.86], ["O", 0.4619, 0.4739, 0.661], ["O", 0.9994, 0.4314, 0.7926], ["O", 0.0364, 0.9353, 0.852], ["Lu", 0.528, 0.5252, 0.7557], ["O", 0.5271, 0.8365, 0.8369], ["O", 0.3458, 0.1971, 0.9586], ["Lu", 0.2839, 0.4734, 0.6839], ["O", 0.8335, 0.1803, 0.6664], ["O", 0.6862, 0.3587, 0.96], ["Ti", 0.8444, 0.3522, 0.6816]]}, "definitions": "The barrier for holes is the channel's valence edge less the insulator's, and that for electrons is the insulator's conduction edge less the channel's. By our own rule, the glass's valence edge passes over one filled level for every 20 anions, which in oxides usually puts it 0.2 to 0.7 eV under the highest, and with nitrogen can put it further. Its conduction edge passes over up to as many empty levels that are spread over fewer than ten atoms.", "run_times": ["r²SCAN and HSE06 on the channel's crystal (4 atoms): 11 s on 16 vCPUs (Intel Xeon).", "melt, quench and vibrations of the glass with PET-MAD, 6 runs (99 atoms): 844 to 4,492 s each on 4 vCPUs (AMD EPYC, Intel Xeon).", "r²SCAN relaxation of the glass in the DFT code, 6 runs (99 atoms): 146 to 550 s each on 16 vCPUs (AMD EPYC, Intel Xeon).", "levels of the glass in the DFT code, once with HSE06 and twice with dielectric-dependent PBE0, 6 runs (99 atoms): 419 to 1,345 s each on 16 vCPUs (AMD EPYC, Intel Xeon).", "melt and quench of the insulator on the channel with PET-MAD, 10 runs (287 atoms): 708 to 1,619 s each on 16 vCPUs (AMD EPYC, Intel Xeon).", "r²SCAN relaxation of the stack in the DFT code, 10 runs (377 atoms): 442 to 750 s each on 16 vCPUs (AMD EPYC, Intel Xeon)."]}